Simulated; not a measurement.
{"formula": "RbK2RhH6", "space_group": "Fm-3m", "property": "electric field gradients and quadrupole couplings", "method": {"name": "r²SCAN", "program": "dft", "known_error": "In our tests on 74 crystals, 83 quadrupole couplings of various elements lay typically 10% from the measured ones, and within 25% four times in five, though small ones can be far off."}, "notes": ["The gradients are for atoms at rest. Vzz is the tensor's principal value of largest size. A coupling is the size of eQVzz/h, for the isotope's tabulated quadrupole moment Q (Stone, IAEA, INDC(NDS)-0833, 2021).", "Our tests had no ²H.", "The remaining notes are on the crystal's structure and ground state.", "The gap in r²SCAN is typically 20 to 30% too narrow, by our tests."], "structure": {"cell": {"a": 8.511}, "sites": [["Rb", "4a", 0, 0, 0], ["K", "8c", 0.25, 0.25, 0.25], ["Rh", "4b", 0.5, 0.5, 0.5], ["H", "24e", 0.3055, 0, 0]], "relaxed_in": "r²SCAN", "starting_structure": "a calculated one from the Alexandria database"}, "values": {"sites": {"Rb": {"Vzz_1e21_V_per_m2": 0.0}, "K": {"Vzz_1e21_V_per_m2": 0.0}, "Rh": {"Vzz_1e21_V_per_m2": 0.0}, "H": {"Vzz_1e21_V_per_m2": 1.24, "asymmetry": 0.0, "Vzz_axis": "along ⟨100⟩ (towards a neighbouring Rh)", "isotope": "2H", "quadrupole_coupling_size_MHz": 0.086, "highest_NQR_line_MHz": 0.064}}}, "ground_state": {"method": "r²SCAN", "program": "dft", "energy_above_hull_meV_per_atom": 18, "magnetic_order": "none"}, "notes_on_the_results": {"notes": ["Among the atoms of H, Vzz lies along 3 different directions."]}, "run_times": {"this_property": ["r²SCAN single point with electric field gradients (10 atoms, 6×6×6 k-mesh): 5 s on 4 vCPUs (Intel Xeon)."]}}